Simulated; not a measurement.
{"formula": "C28H22Ag2Cl2O8", "space_group": "P-1", "property": "electric field gradients and quadrupole couplings", "method": {"name": "r²SCAN+rVV10", "program": "dft", "known_error": "In our tests on 74 crystals, 83 quadrupole couplings of various elements lay typically 10% from the measured ones, and within 25% four times in five, though small ones can be far off."}, "notes": ["The gradients are for atoms at rest. Vzz is the tensor's principal value of largest size. A coupling is the size of eQVzz/h, for the isotope's tabulated quadrupole moment Q (Stone, IAEA, INDC(NDS)-0833, 2021). A site's number counts its element's sites in the structure's order.", "Our tests had no ²H. Where water or a CH₃, NH₃ or NH₄ group turns, a measured coupling is an average, and can be far smaller.", "The remaining notes are on the crystal's structure and ground state.", "r²SCAN+rVV10 puts Cu's and Ag's filled d levels too high, so such a compound's gap is typically 0.6 to 1.1 eV too narrow, and can close."], "values": {"sites": {"Ag": {"Vzz_1e21_V_per_m2": 7.2, "asymmetry": 0.62}, "H1": {"Vzz_1e21_V_per_m2": 2.88, "asymmetry": 0.07, "isotope": "2H", "quadrupole_coupling_size_MHz": 0.199, "highest_NQR_line_MHz": 0.153}, "H2": {"Vzz_1e21_V_per_m2": 2.75, "asymmetry": 0.07, "isotope": "2H", "quadrupole_coupling_size_MHz": 0.19, "highest_NQR_line_MHz": 0.146}, "H3": {"Vzz_1e21_V_per_m2": 2.83, "asymmetry": 0.06, "isotope": "2H", "quadrupole_coupling_size_MHz": 0.196, "highest_NQR_line_MHz": 0.15}, "H4": {"Vzz_1e21_V_per_m2": 2.86, "asymmetry": 0.06, "isotope": "2H", "quadrupole_coupling_size_MHz": 0.198, "highest_NQR_line_MHz": 0.151}, "H5": {"Vzz_1e21_V_per_m2": 2.82, "asymmetry": 0.04, "isotope": "2H", "quadrupole_coupling_size_MHz": 0.195, "highest_NQR_line_MHz": 0.148}, "H6": {"Vzz_1e21_V_per_m2": 2.82, "asymmetry": 0.07, "isotope": "2H", "quadrupole_coupling_size_MHz": 0.195, "highest_NQR_line_MHz": 0.149}, "H7": {"Vzz_1e21_V_per_m2": 2.86, "asymmetry": 0.05, "isotope": "2H", "quadrupole_coupling_size_MHz": 0.198, "highest_NQR_line_MHz": 0.151}, "H8": {"Vzz_1e21_V_per_m2": 2.91, "asymmetry": 0.07, "isotope": "2H", "quadrupole_coupling_size_MHz": 0.201, "highest_NQR_line_MHz": 0.154}, "H9": {"Vzz_1e21_V_per_m2": 2.8, "asymmetry": 0.08, "isotope": "2H", "quadrupole_coupling_size_MHz": 0.193, "highest_NQR_line_MHz": 0.149}, "H10": {"Vzz_1e21_V_per_m2": 2.86, "asymmetry": 0.06, "isotope": "2H", "quadrupole_coupling_size_MHz": 0.198, "highest_NQR_line_MHz": 0.151}, "H11": {"Vzz_1e21_V_per_m2": 2.81, "asymmetry": 0.05, "isotope": "2H", "quadrupole_coupling_size_MHz": 0.195, "highest_NQR_line_MHz": 0.149}, "C1": {"Vzz_1e21_V_per_m2": 3.21, "asymmetry": 0.13}, "C2": {"Vzz_1e21_V_per_m2": 3.16, "asymmetry": 0.11}, "C3": {"Vzz_1e21_V_per_m2": 3.08, "asymmetry": 0.04}, "C4": {"Vzz_1e21_V_per_m2": 3.35, "asymmetry": 0.04}, "C5": {"Vzz_1e21_V_per_m2": 2.69, "asymmetry": 0.34}, "C6": {"Vzz_1e21_V_per_m2": 3.1, "asymmetry": 0.13}, "C7": {"Vzz_1e21_V_per_m2": 3.59, "asymmetry": 0.09}, "C8": {"Vzz_1e21_V_per_m2": 3.12, "asymmetry": 0.1}, "C9": {"Vzz_1e21_V_per_m2": 2.99, "asymmetry": 0.1}, "C10": {"Vzz_1e21_V_per_m2": 2.88, "asymmetry": 0.14}, "C11": {"Vzz_1e21_V_per_m2": 2.06, "asymmetry": 0.71}, "C12": {"Vzz_1e21_V_per_m2": 2.84, "asymmetry": 0.2}, "C13": {"Vzz_1e21_V_per_m2": 3.13, "asymmetry": 0.1}, "C14": {"Vzz_1e21_V_per_m2": 2.93, "asymmetry": 0.27}, "O1": {"Vzz_1e21_V_per_m2": 20.3, "asymmetry": 0.11, "isotope": "17O", "quadrupole_coupling_size_MHz": 12.6, "highest_NQR_line_MHz": 3.76}, "O2": {"Vzz_1e21_V_per_m2": 19.3, "asymmetry": 0.03, "isotope": "17O", "quadrupole_coupling_size_MHz": 12.0, "highest_NQR_line_MHz": 3.59}, "O3": {"Vzz_1e21_V_per_m2": 19.6, "asymmetry": 0.1, "isotope": "17O", "quadrupole_coupling_size_MHz": 12.2, "highest_NQR_line_MHz": 3.64}, "O4": {"Vzz_1e21_V_per_m2": 19.4, "asymmetry": 0.05, "isotope": "17O", "quadrupole_coupling_size_MHz": 12.0, "highest_NQR_line_MHz": 3.61}, "Cl": {"Vzz_1e21_V_per_m2": 1.45, "asymmetry": 0.37, "Vzz_axis": "towards a neighbouring O", "isotope": "35Cl", "quadrupole_coupling_size_MHz": 2.86, "highest_NQR_line_MHz": 1.46}}}, "structure": {"cell": {"a": 7.929, "b": 8.729, "c": 10.233, "alpha": 108.53, "beta": 94.05, "gamma": 110.65}, "sites": [["Ag", "2i", 0.0858, 0.2518, 0.1389], ["H", "2i", 0.1018, 0.248, 0.5115], ["H", "2i", 0.0919, 0.5327, 0.7595], ["H", "2i", 0.1591, 0.4792, 0.407], ["H", "2i", 0.208, 0.9876, 0.5464], ["H", "2i", 0.2435, 0.5427, 0.0491], ["H", "2i", 0.3497, 0.3015, 0.9766], ["H", "2i", 0.3394, 0.7546, 0.296], ["H", "2i", 0.3596, 0.5269, 0.5984], ["H", "2i", 0.3528, 0.0643, 0.9604], ["H", "2i", 0.4582, 1.0012, 0.7159], ["H", "2i", 0.4521, 0.277, 0.5298], ["C", "2i", 0.0275, 0.3675, 0.3743], ["C", "2i", 0.0062, 0.7589, 0.5637], ["C", "2i", 0.1143, 0.6391, 0.7206], ["C", "2i", 0.1808, 0.8909, 0.5959], ["C", "2i", 0.2903, 0.7751, 0.7551], ["C", "2i", 0.3212, 0.8991, 0.6911], ["C", "2i", 0.3251, 0.5238, 0.1276], ["C", "2i", 0.382, 0.3837, 0.0872], ["C", "2i", 0.3846, 0.647, 0.2658], ["C", "2i", 0.4465, 0.5128, 0.6763], ["C", "2i", 0.4429, 0.7848, 0.854], ["C", "2i", 0.4722, 0.0717, 0.0248], ["C", "2i", 0.4999, 0.3717, 0.6374], ["C", "2i", 0.4973, 0.3618, 0.186], ["O", "2i", -0.0289, 0.9566, 0.1244], ["O", "2i", 0.0682, 0.2391, 0.7536], ["O", "2i", 0.1243, 0.7633, 0.0792], ["O", "2i", 0.2187, 1.0032, 0.2984], ["Cl", "2i", 0.0635, 0.8705, 0.1901]], "relaxed_in": "r²SCAN+rVV10", "starting_structure": "a measured one from the Crystallography Open Database"}, "ground_state": {"method": "r²SCAN+rVV10", "program": "dft", "energy_above_hull_meV_per_atom": 490, "magnetic_order": "none"}, "notes_on_the_results": {"notes": ["By Löwdin's projections, Cl's p orbital along the axis of Vzz holds 1.02 electrons, and the two across it 1.00 each on average. These counts move charge from anions to cations, so they compare only between sites with like neighbours, and to about 0.03 electron. In our tests an imbalance of under 0.2 electron followed the gradient poorly.", "The remaining notes are on the crystal's structure and ground state.", "Its volume ends 6% smaller than in the measured structure from which it began. The calculation leaves out thermal and zero-point expansion."]}, "run_times": {"this_property": ["r²SCAN+rVV10 single point with electric field gradients (62 atoms, 72 k-points): 32 s on 16 vCPUs (AMD EPYC).", "r²SCAN+rVV10 single point (62 atoms, 72 k-points): 55 s on 16 vCPUs (AMD EPYC).", "Together these used 23 vCPU-minutes."]}}